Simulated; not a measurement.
{"formula": "TlScMo2O8", "space_group": "P-3m1", "property": "band gap", "method": {"name": "HSE06, without phonons or spin–orbit coupling, but for the values that name the coupling", "program": "dft"}, "notes": ["The change that spin–orbit coupling makes to the gap is from HSE06 made self-consistent with it.", "The remaining notes are on the crystal's structure and ground state.", "A real form can lie above another if it is made at high pressure or temperature. DFT can also misrank two forms, as r²SCAN puts rutile above anatase, and hcp Co above bcc."], "caution": "The crystal's structure or ground state is in some doubt; see the notes after the results.", "values": {"band_gap_eV": 4.81, "gap_type": "indirect, but nearly direct", "valence_top_at": "A", "conduction_bottom_at": "Γ", "least_direct_gap_eV": 4.84, "least_direct_gap_at": "A", "band_gap_with_spin_orbit_eV": 4.79, "gap_type_with_spin_orbit": "indirect", "least_direct_gap_with_spin_orbit_eV": 4.83}, "structure": {"cell": {"a": 5.815, "c": 7.42}, "sites": [["Tl", "1a", 0, 0, 0], ["Sc", "1b", 0, 0, 0.5], ["Mo", "2d", "1/3", "2/3", 0.2545], ["O", "2d", "1/3", "2/3", 0.0225], ["O", "6i", 0.1658, 0.8342, 0.3311]], "relaxed_in": "r²SCAN", "starting_structure": "a calculated one from the Materials Project"}, "ground_state": {"method": "r²SCAN", "program": "dft", "energy_above_hull_meV_per_atom": 7, "band_gap_eV": 3.93, "band_gap_with_spin_orbit_eV": 3.9, "magnetic_order": "none"}, "notes_on_the_results": {"notes": ["The remaining notes are on the crystal's structure and ground state.", "The crystal lies 7 meV per atom above another structure of this formula, one from the Materials Project in space group Pnma."], "on_the_method": {"known_error": "In our tests on 35 oxides of early transition metals to which it gave over 4 eV, HSE06's gap was always wider than the measured one, mostly an edge of absorption, by 1.0 eV on average."}}, "run_times": {"this_property": ["HSE06 single point with band energies (12 atoms, 36 k-points, bands at 3 k-points): 20 s on 16 vCPUs (AMD EPYC).", "HSE06 single point (12 atoms, 18 k-points): 8 s on 16 vCPUs (AMD EPYC).", "HSE06+SOC single point (12 atoms, 18 k-points): 27 s on 16 vCPUs (AMD EPYC).", "Together these used 15 vCPU-minutes."]}}